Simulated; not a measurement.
{"formula": "Mn2SiO5", "space_group": "Pnnm", "property": "refractive index and optical absorption", "method": {"name": "r²SCAN+U by independent particles, moved to HSE06's gap, without excitons, local fields, phonons or spin–orbit coupling", "program": "dft", "known_error": "We have no test on magnets, and in our tests on 54 other crystals with direct gaps over 1.2 eV, it missed the refractive index measured below the gap by 3% on average."}, "notes": ["The onsets share the error of HSE06's gap. In our tests on 44 magnetic insulators of 3d metals, HSE06 missed the measured gap, mostly an edge of absorption, by 0.7 eV on average, and was usually too wide.", "The remaining notes are on the crystal's structure and ground state.", "In our tests on oxides, the gap in r²SCAN with a U missed measured ones by 0.5 eV on average, and was about as often too wide as too narrow.", "r²SCAN+U can choose the wrong magnetic order, or give one to a crystal that really has none."], "caution": "Some of these results are doubtful; see the notes after them.", "values": {"refractive_index_at_long_wavelengths": 1.92, "electronic_permittivity": 3.7, "refractive_index_at_589_nm": 2.01, "refractive_index_at_589_nm_by_polarisation": {"along a": 2.08, "along b": 1.93, "along c": 2.0}, "birefringence_at_long_wavelengths": 0.133, "birefringence_at_589_nm": 0.149, "abbe_number": 11, "onset_of_direct_absorption_at_1_per_μm_eV": 2.94, "onset_above_band_gap_eV": 0.07, "onset_of_direct_absorption_at_10_per_μm_eV": 3.09, "direct_absorption_at_589_nm_per_μm": 0, "efficiency_of_an_ideal_solar_cell_0.5_μm_thick_by_direct_absorption_percent": 5.2}, "structure": {"cell": {"a": 8.061, "b": 8.356, "c": 5.78}, "sites": [["Mn", "4e", 0, 0, 0.2463], ["Mn", "4g", 0.3609, 0.1213, 0], ["Si", "4g", 0.257, 0.7505, 0], ["O", "4g", 0.1335, 0.0781, 0], ["O", "4g", 0.3627, 0.5802, 0], ["O", "4g", 0.403, 0.8887, 0], ["O", "8h", 0.1472, 0.7674, 0.2317]], "relaxed_in": "r²SCAN+U (U = 1.7 eV on Mn)", "starting_structure": "a calculated one from the Alexandria database"}, "ground_state": {"method": "r²SCAN+U", "program": "dft", "energy_above_hull_meV_per_atom": 34, "magnetic_order": "antiferromagnetic", "kind_of_order_is_decided_in_this_method": false}, "notes_on_the_results": {"notes": ["Every transition is moved up by 1.50 eV, which makes the least direct gap 2.89 eV, as in HSE06. The band gap in HSE06 is 2.87 eV, and without phonons nothing is absorbed between the two.", "The transition across r²SCAN+U's least direct gap, at Γ, is weak: its Kane energy 2|p|²/m is 0.05 eV, as a mean over polarisations (0.00 along a, 0.10 along b and 0.06 along c). No transition at that point up to 3.0 eV higher has a mean Kane energy of 1 eV.", "Some polarisation reaches 1 per μm at 2.89 eV, and at 3.02 eV all of them do, a spread of 0.13 eV. By axis, it is first reached at 3.02 eV along a, 2.90 eV along b and 2.93 eV along c.", "Up to 10 eV, the mean ε₂, smoothed by 0.1 eV, has peaks of 1.5 at 3.2 eV, 2.1 at 3.9 eV and 3.7 at 6.6 eV.", "Sunlight (AM1.5G) offers 2.6 mA/cm² above the band gap of 2.87 eV, of which a film 500 nm thick on a mirror, with no reflection at its front, absorbs 2.2. With only the radiative loss of a perfect absorber with that gap, a film's efficiency would be 5.2%. That is as uncertain as the absorption near the edge.", "The shift exceeds the gap that it corrects, so the strength of the absorption near the edge is uncertain. Where that absorption is strong, the index is uncertain too, even at long wavelengths. In a magnet one shift for all transitions is crude, and those within an ion's own shell, which colour many such crystals, are missing. Its magnetic order, with its orbitals, has less symmetry than the given structure, and so adds to any difference between polarisations. Domains, or warmth, would average that part out.", "The order of its spins splits polarisations that the given structure makes alike, so the spread of the onsets is unsure, and the birefringence may owe something to that order.", "The remaining notes are on the crystal's structure and ground state.", "The magnetic order is undecided, since the lowest states are too close to rank with confidence.", "The gap depends on the order: in r²SCAN+U and on the same k-points, another state, with a net moment of 2.0 μB per formula unit, has a gap that is 0.29 eV narrower.", "In its magnetic order, a distortion strains the crystal by up to 0.2% and shifts atoms by up to 0.01 Å, which is averaged out in the structure that is given."]}, "run_times": {"this_property": ["HSE06 single point with band energies (32 atoms, 24 k-points, bands at 5 k-points, spin-polarised): 1.9 min on 16 vCPUs (AMD EPYC).", "r²SCAN+U single point with independent-particle optics (32 atoms, 128 k-points, 256 bands, k·p interpolation between the k-points, spin-polarised): 4.3 min on 16 vCPUs (AMD EPYC).", "r²SCAN+U single point with independent-particle optics (32 atoms, 128 k-points, 1 k-point for the optics, 80 empty bands, spin-polarised): 2.9 min on 16 vCPUs (AMD EPYC).", "Together these used 2.4 vCPU-hours."]}}